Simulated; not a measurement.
{"material": "Al₀.₅₆₂₅Ga₀.₄₃₇₅As₀.₆₂₅P₀.₀₆₂₅Sb₀.₃₁₂₅/Hg₀.₁₂₅Mg₀.₈₇₅S₀.₁₂₅Se₀.₈₇₅ on Hg₀.₄₃₇₅Cd₀.₅₆₂₅S(110)", "family": "junctions between semiconductors of different families", "design": {"substrate": "Hg0.4375Cd0.5625S", "face": "110", "first": "Al0.5625Ga0.4375As0.625P0.0625Sb0.3125", "second": "Hg0.125Mg0.875S0.125Se0.875"}, "junction": "Al₀.₅₆₂₅Ga₀.₄₃₇₅As₀.₆₂₅P₀.₀₆₂₅Sb₀.₃₁₂₅/Hg₀.₁₂₅Mg₀.₈₇₅S₀.₁₂₅Se₀.₈₇₅ on Hg₀.₄₃₇₅Cd₀.₅₆₂₅S(110)", "substrate": "Hg0.4375Cd0.5625S", "face": "110", "method": "VASP. Each layer is strained to the substrate's lattice and relaxed in r²SCAN+rVV10. Its band edges are HSE06's, plus the shift that spin–orbit coupling gives the valence edge in r²SCAN. A superlattice of the two, relaxed in r²SCAN, lines them up. An alloy's conduction edge is the centre of its lowest unfolded valley. Its valence edge comes from the centre of its cell's three top levels, split again by the standard three-band formula, with its parents' calculated splitting under this strain and the cell's own strength of spin–orbit coupling.", "check_against_measurements": {"summary": "Against 14 measured junctions between families, the barrier for holes missed by 0.38 eV on average and by up to 0.75. Ten have germanium or its tin alloy as one side, six of them from one laboratory, and all ten steps came out too large in size. Only two join a III–V to a II–VI, and both came out about 0.2 eV too small. The other two, with silicon and copper chloride, came out 0.6 eV too small, and silicon-rich layers were left out of these rules after that was seen. Ten were measured on (001), where the offset depends on the interface's make-up, and all were calculated on (110). Barriers for electrons missed by 0.34 on average, their changes were no better than predicting none, and the gaps weren't scored.", "properties": {"barrier for holes": {"bar": "missed, with values 0.38 eV off on average against a bar of 0.34, though its error in a change is 0.17 where predicting no change has 0.49", "least_change_taken_as_resolved": "0.65 eV"}}, "failed": {"barrier for electrons": "an error in a change of 0.34 eV, against a bar of 0.17 and 0.33 for predicting no change"}}, "limits": "The atoms are at rest and the interfaces abrupt. Each layer is taken as coherent and uniform, whether or not it could be grown so. This method's gaps are mostly too small, by up to about 0.3 eV in cubic III–V compounds, 0.5 in cubic II–VI ones and 0.9 in ZnO, so it can close a narrow gap that is really open. Real interfaces between families mix and dope each other, which is left out. Against the centre of the top levels in cells of 256 atoms, in r²SCAN without spin–orbit coupling, an alloy's valence edge was mostly within 0.04 eV, but up to 0.12 too low in alloys of very unlike anions, whose highest, partly localised level lay up to 0.18 above it. The small cell also mixes the valleys, so the conduction edge can lie 0.3 eV above the cell's lowest level, and is then uncertain by about 0.1.", "definition": "A barrier is the step in energy that a carrier meets in passing from the first layer into the second, as the mean of the superlattice's two interfaces. For electrons it is the second layer's conduction edge less the first's, and for holes the first layer's valence edge less the second's.", "barriers_eV": {"HSE06": {"electrons": -0.326, "holes": 1.674}, "HSE06 with spin–orbit coupling": {"electrons": -0.326, "holes": 1.69}}, "alignment_as_calculated": "of type II, with electrons in the second layer and holes in the first, whose edges lie 1.01 eV apart, though its smaller barrier is near enough to zero for the method's error to change the type", "first_layer": {"material": "Al0.5625Ga0.4375As0.625P0.0625Sb0.3125", "cell": "one special quasirandom structure of 32 atoms", "unstrained_a_by_Vegards_law_A": 5.797, "mean_strain_in_plane_percent": 1.48, "strain_along_growth_axis_percent": -0.72, "mean_tensile_stress_in_plane_GPa": 2.1, "mean_bond_lengths_A": {"Al–As": 2.486, "Al–P": 2.459, "Al–Sb": 2.638, "Ga–As": 2.497, "Ga–P": 2.443, "Ga–Sb": 2.614}, "band_gap_eV": {"HSE06": 1.436, "HSE06 with spin–orbit coupling": 1.333}, "HSE06_valleys_above_conduction_edge_eV": {"Γ": [0.0], "L": [0.13, 0.13, 0.37, 0.33], "X": [0.24, 0.25, 0.23], "Δ": [0.27, 0.27, 0.28]}, "splitting_of_top_two_valence_bands_from_its_parents_under_this_strain_eV": 0.124, "small_cells_own_highest_level_above_the_valence_edge_eV": 0.05, "structure_before_relaxing": {"cell_A": [[8.32, 0.0, 0.0], [0.0, 11.766, 0.0], [0.0, 0.0, 8.126]], "symbols": ["Al", "As", "Al", "As", "Al", "Sb", "Al", "As", "Al", "As", "Ga", "As", "Al", "As", "Al", "Sb", "Ga", "As", "Ga", "As", "Al", "As", "Al", "P", "Ga", "As", "Ga", "Sb", "Ga", "Sb", "Ga", "Sb"], "positions_A": [[0.0, 0.0, 1.016], [0.0, 1.471, 3.047], [2.08, 2.942, 3.047], [2.08, 4.412, 1.016], [0.0, 0.0, 5.079], [0.0, 1.471, 7.11], [2.08, 2.942, 7.11], [2.08, 4.412, 5.079], [0.0, 5.883, 1.016], [0.0, 7.354, 3.047], [2.08, 8.824, 3.047], [2.08, 10.295, 1.016], [0.0, 5.883, 5.079], [0.0, 7.354, 7.11], [2.08, 8.824, 7.11], [2.08, 10.295, 5.079], [4.16, 0.0, 1.016], [4.16, 1.471, 3.047], [6.24, 2.942, 3.047], [6.24, 4.412, 1.016], [4.16, 0.0, 5.079], [4.16, 1.471, 7.11], [6.24, 2.942, 7.11], [6.24, 4.412, 5.079], [4.16, 5.883, 1.016], [4.16, 7.354, 3.047], [6.24, 8.824, 3.047], [6.24, 10.295, 1.016], [4.16, 5.883, 5.079], [4.16, 7.354, 7.11], [6.24, 8.824, 7.11], [6.24, 10.295, 5.079]]}, "structure_after_relaxing": {"cell_A": [[8.32, 0.0, 0.0], [0.0, 11.766, 0.0], [0.0, 0.0, 8.139]], "symbols": ["Al", "As", "Al", "As", "Al", "Sb", "Al", "As", "Al", "As", "Ga", "As", "Al", "As", "Al", "Sb", "Ga", "As", "Ga", "As", "Al", "As", "Al", "P", "Ga", "As", "Ga", "Sb", "Ga", "Sb", "Ga", "Sb"], "positions_A": [[0.098, 0.024, 1.143], [0.01, 1.6, 3.029], [2.08, 2.975, 3.049], [2.078, 4.423, 1.044], [-0.006, 0.106, 4.95], [-0.001, 1.561, 7.134], [2.171, 3.059, 7.121], [2.082, 4.42, 5.057], [-0.004, 5.83, 1.027], [0.007, 7.261, 3.046], [2.093, 8.706, 2.993], [2.084, 10.299, 1.064], [-0.033, 5.807, 5.075], [0.016, 7.253, 7.128], [1.969, 8.804, 7.224], [2.084, 10.305, 5.066], [4.099, 0.073, 1.028], [4.152, 1.572, 3.042], [6.239, 2.995, 3.068], [6.236, 4.427, 1.037], [4.16, 0.17, 5.088], [4.151, 1.576, 7.137], [6.141, 3.078, 7.085], [6.232, 4.419, 5.052], [4.16, 5.776, 1.107], [4.144, 7.254, 3.042], [6.217, 8.61, 3.047], [6.249, 10.286, 1.054], [4.191, 5.761, 4.992], [4.156, 7.289, 7.125], [6.349, 8.721, 7.122], [6.232, 10.285, 5.047]]}}, "second_layer": {"material": "Hg0.125Mg0.875S0.125Se0.875", "cell": "one special quasirandom structure of 32 atoms", "unstrained_a_by_Vegards_law_A": 5.927, "mean_strain_in_plane_percent": -0.74, "strain_along_growth_axis_percent": 0.58, "mean_tensile_stress_in_plane_GPa": -0.6, "mean_bond_lengths_A": {"Hg–S": 2.584, "Hg–Se": 2.659, "Mg–S": 2.462, "Mg–Se": 2.56}, "band_gap_eV": {"HSE06": 2.784, "HSE06 with spin–orbit coupling": 2.697}, "HSE06_valleys_above_conduction_edge_eV": {"Γ": [0.0], "X": [1.25, 1.27, 1.21], "Δ": [1.42, 1.43, 1.38], "L": [1.92, 1.88, 1.84, 1.79]}, "splitting_of_top_two_valence_bands_from_its_parents_under_this_strain_eV": 0.044, "small_cells_own_highest_level_above_the_valence_edge_eV": 0.041, "structure_before_relaxing": {"cell_A": [[8.32, 0.0, 0.0], [0.0, 11.766, 0.0], [0.0, 0.0, 8.42]], "symbols": ["Hg", "S", "Mg", "Se", "Mg", "Se", "Mg", "Se", "Mg", "Se", "Mg", "Se", "Mg", "Se", "Hg", "Se", "Mg", "Se", "Mg", "Se", "Mg", "Se", "Mg", "Se", "Mg", "Se", "Mg", "Se", "Mg", "Se", "Mg", "S"], "positions_A": [[0.0, 0.0, 1.052], [0.0, 1.471, 3.157], [2.08, 2.942, 3.157], [2.08, 4.412, 1.052], [0.0, 0.0, 5.262], [0.0, 1.471, 7.367], [2.08, 2.942, 7.367], [2.08, 4.412, 5.262], [0.0, 5.883, 1.052], [0.0, 7.354, 3.157], [2.08, 8.824, 3.157], [2.08, 10.295, 1.052], [0.0, 5.883, 5.262], [0.0, 7.354, 7.367], [2.08, 8.824, 7.367], [2.08, 10.295, 5.262], [4.16, 0.0, 1.052], [4.16, 1.471, 3.157], [6.24, 2.942, 3.157], [6.24, 4.412, 1.052], [4.16, 0.0, 5.262], [4.16, 1.471, 7.367], [6.24, 2.942, 7.367], [6.24, 4.412, 5.262], [4.16, 5.883, 1.052], [4.16, 7.354, 3.157], [6.24, 8.824, 3.157], [6.24, 10.295, 1.052], [4.16, 5.883, 5.262], [4.16, 7.354, 7.367], [6.24, 8.824, 7.367], [6.24, 10.295, 5.262]]}, "structure_after_relaxing": {"cell_A": [[8.32, 0.0, 0.0], [0.0, 11.766, 0.0], [0.0, 0.0, 8.431]], "symbols": ["Hg", "S", "Mg", "Se", "Mg", "Se", "Mg", "Se", "Mg", "Se", "Mg", "Se", "Mg", "Se", "Hg", "Se", "Mg", "Se", "Mg", "Se", "Mg", "Se", "Mg", "Se", "Mg", "Se", "Mg", "Se", "Mg", "Se", "Mg", "S"], "positions_A": [[-0.021, 0.077, 1.12], [-0.008, 1.522, 3.261], [2.031, 2.894, 3.177], [2.067, 4.388, 1.071], [-0.077, 0.012, 5.2], [-0.01, 1.492, 7.297], [2.083, 2.945, 7.372], [2.079, 4.395, 5.261], [-0.004, 5.906, 1.06], [-0.024, 7.357, 3.175], [2.082, 8.782, 3.18], [2.13, 10.29, 1.124], [-0.008, 5.864, 5.256], [-0.095, 7.316, 7.357], [2.092, 8.823, 7.334], [2.07, 10.375, 5.173], [4.166, 0.038, 1.051], [4.172, 1.468, 3.167], [6.295, 2.897, 3.165], [6.257, 4.38, 1.077], [4.231, -0.022, 5.253], [4.163, 1.448, 7.356], [6.229, 2.954, 7.387], [6.242, 4.373, 5.257], [4.167, 5.865, 1.085], [4.185, 7.349, 3.18], [6.239, 8.883, 3.249], [6.174, 10.242, 1.071], [4.169, 5.863, 5.256], [4.269, 7.293, 7.374], [6.244, 8.932, 7.296], [6.248, 10.324, 5.255]]}}, "superlattice_before_relaxing": {"cell_A": [[8.32, 0.0, 0.0], [0.0, 11.766, 0.0], [0.0, 0.0, 33.14]], "symbols": ["Al", "As", "Al", "As", "Al", "Sb", "Al", "As", "Al", "As", "Ga", "As", "Al", "As", "Al", "Sb", "Ga", "As", "Ga", "As", "Al", "As", "Al", "P", "Ga", "As", "Ga", "Sb", "Ga", "Sb", "Ga", "Sb", "Al", "As", "Al", "As", "Al", "Sb", "Al", "As", "Al", "As", "Ga", "As", "Al", "As", "Al", "Sb", "Ga", "As", "Ga", "As", "Al", "As", "Al", "P", "Ga", "As", "Ga", "Sb", "Ga", "Sb", "Ga", "Sb", "Hg", "S", "Mg", "Se", "Mg", "Se", "Mg", "Se", "Mg", "Se", "Mg", "Se", "Mg", "Se", "Hg", "Se", "Mg", "Se", "Mg", "Se", "Mg", "Se", "Mg", "Se", "Mg", "Se", "Mg", "Se", "Mg", "Se", "Mg", "S", "Hg", "S", "Mg", "Se", "Mg", "Se", "Mg", "Se", "Mg", "Se", "Mg", "Se", "Mg", "Se", "Hg", "Se", "Mg", "Se", "Mg", "Se", "Mg", "Se", "Mg", "Se", "Mg", "Se", "Mg", "Se", "Mg", "Se", "Mg", "S"], "positions_A": [[0.098, 0.024, 1.143], [0.01, 1.6, 3.029], [2.08, 2.975, 3.049], [2.078, 4.423, 1.044], [8.314, 0.106, 4.95], [8.318, 1.561, 7.134], [2.171, 3.059, 7.121], [2.082, 4.42, 5.057], [8.316, 5.83, 1.027], [0.007, 7.261, 3.046], [2.093, 8.706, 2.993], [2.084, 10.299, 1.064], [8.287, 5.807, 5.075], [0.016, 7.253, 7.128], [1.969, 8.804, 7.224], [2.084, 10.305, 5.066], [4.099, 0.073, 1.028], [4.152, 1.572, 3.042], [6.239, 2.995, 3.068], [6.236, 4.427, 1.037], [4.16, 0.17, 5.088], [4.151, 1.576, 7.137], [6.141, 3.078, 7.085], [6.232, 4.419, 5.052], [4.16, 5.776, 1.107], [4.144, 7.254, 3.042], [6.217, 8.61, 3.047], [6.249, 10.286, 1.054], [4.191, 5.761, 4.992], [4.156, 7.289, 7.125], [6.349, 8.721, 7.122], [6.232, 10.285, 5.047], [0.098, 0.024, 9.282], [0.01, 1.6, 11.168], [2.08, 2.975, 11.188], [2.078, 4.423, 9.183], [8.314, 0.106, 13.089], [8.318, 1.561, 15.272], [2.171, 3.059, 15.26], [2.082, 4.42, 13.196], [8.316, 5.83, 9.166], [0.007, 7.261, 11.184], [2.093, 8.706, 11.132], [2.084, 10.299, 9.203], [8.287, 5.807, 13.214], [0.016, 7.253, 15.267], [1.969, 8.804, 15.363], [2.084, 10.305, 13.205], [4.099, 0.073, 9.166], [4.152, 1.572, 11.181], [6.239, 2.995, 11.206], [6.236, 4.427, 9.176], [4.16, 0.17, 13.227], [4.151, 1.576, 15.276], [6.141, 3.078, 15.224], [6.232, 4.419, 13.191], [4.16, 5.776, 9.246], [4.144, 7.254, 11.181], [6.217, 8.61, 11.186], [6.249, 10.286, 9.193], [4.191, 5.761, 13.131], [4.156, 7.289, 15.264], [6.349, 8.721, 15.261], [6.232, 10.285, 13.186], [8.299, 0.077, 17.398], [8.312, 1.522, 19.539], [2.031, 2.894, 19.454], [2.067, 4.388, 17.349], [8.243, 0.012, 21.478], [8.31, 1.492, 23.574], [2.083, 2.945, 23.65], [2.079, 4.395, 21.538], [8.316, 5.906, 17.338], [8.296, 7.357, 19.453], [2.082, 8.782, 19.458], [2.13, 10.29, 17.402], [8.312, 5.864, 21.534], [8.225, 7.316, 23.634], [2.092, 8.823, 23.612], [2.07, 10.375, 21.45], [4.166, 0.038, 17.328], [4.172, 1.468, 19.445], [6.295, 2.897, 19.443], [6.257, 4.38, 17.355], [4.231, 11.744, 21.531], [4.163, 1.448, 23.634], [6.229, 2.954, 23.665], [6.242, 4.373, 21.535], [4.167, 5.865, 17.362], [4.185, 7.349, 19.457], [6.239, 8.883, 19.527], [6.174, 10.242, 17.348], [4.169, 5.863, 21.533], [4.269, 7.293, 23.651], [6.244, 8.932, 23.574], [6.248, 10.324, 21.532], [8.299, 0.077, 25.828], [8.312, 1.522, 27.97], [2.031, 2.894, 27.885], [2.067, 4.388, 25.78], [8.243, 0.012, 29.909], [8.31, 1.492, 32.005], [2.083, 2.945, 32.081], [2.079, 4.395, 29.969], [8.316, 5.906, 25.769], [8.296, 7.357, 27.884], [2.082, 8.782, 27.889], [2.13, 10.29, 25.833], [8.312, 5.864, 29.965], [8.225, 7.316, 32.065], [2.092, 8.823, 32.043], [2.07, 10.375, 29.881], [4.166, 0.038, 25.759], [4.172, 1.468, 27.876], [6.295, 2.897, 27.874], [6.257, 4.38, 25.786], [4.231, 11.744, 29.962], [4.163, 1.448, 32.065], [6.229, 2.954, 32.096], [6.242, 4.373, 29.966], [4.167, 5.865, 25.793], [4.185, 7.349, 27.888], [6.239, 8.883, 27.958], [6.174, 10.242, 25.779], [4.169, 5.863, 29.964], [4.269, 7.293, 32.082], [6.244, 8.932, 32.005], [6.248, 10.324, 29.963]]}, "superlattice_after_relaxing": {"cell_A": [[8.32, 0.0, 0.0], [0.0, 11.766, 0.0], [0.0, 0.0, 33.14]], "symbols": ["Al", "As", "Al", "As", "Al", "Sb", "Al", "As", "Al", "As", "Ga", "As", "Al", "As", "Al", "Sb", "Ga", "As", "Ga", "As", "Al", "As", "Al", "P", "Ga", "As", "Ga", "Sb", "Ga", "Sb", "Ga", "Sb", "Al", "As", "Al", "As", "Al", "Sb", "Al", "As", "Al", "As", "Ga", "As", "Al", "As", "Al", "Sb", "Ga", "As", "Ga", "As", "Al", "As", "Al", "P", "Ga", "As", "Ga", "Sb", "Ga", "Sb", "Ga", "Sb", "Hg", "S", "Mg", "Se", "Mg", "Se", "Mg", "Se", "Mg", "Se", "Mg", "Se", "Mg", "Se", "Hg", "Se", "Mg", "Se", "Mg", "Se", "Mg", "Se", "Mg", "Se", "Mg", "Se", "Mg", "Se", "Mg", "Se", "Mg", "S", "Hg", "S", "Mg", "Se", "Mg", "Se", "Mg", "Se", "Mg", "Se", "Mg", "Se", "Mg", "Se", "Hg", "Se", "Mg", "Se", "Mg", "Se", "Mg", "Se", "Mg", "Se", "Mg", "Se", "Mg", "Se", "Mg", "Se", "Mg", "S"], "positions_A": [[0.036, 0.164, 1.08], [0.003, 1.77, 2.949], [2.081, 3.157, 3.032], [2.071, 4.536, 1.009], [8.316, 0.259, 4.874], [8.321, 1.711, 7.07], [2.173, 3.213, 7.111], [2.083, 4.577, 5.054], [8.318, 5.903, 1.06], [0.006, 7.402, 3.028], [2.086, 8.822, 3.041], [2.071, 10.523, 1.226], [8.29, 5.964, 5.066], [0.017, 7.415, 7.113], [1.968, 8.958, 7.235], [2.085, 10.462, 5.085], [4.148, 0.113, 1.205], [4.161, 1.757, 3.069], [6.242, 3.187, 3.097], [6.25, 4.532, 1.047], [4.166, 0.324, 5.086], [4.155, 1.731, 7.126], [6.145, 3.232, 7.08], [6.235, 4.588, 5.072], [4.163, 5.863, 1.049], [4.158, 7.409, 2.952], [6.238, 8.779, 2.984], [6.251, 10.36, 0.909], [4.193, 5.923, 4.935], [4.156, 7.446, 7.083], [6.348, 8.885, 7.114], [6.236, 10.434, 5.012], [0.103, 0.181, 9.228], [0.016, 1.742, 11.124], [2.082, 3.133, 11.184], [2.076, 4.577, 9.174], [8.323, 0.206, 13.017], [8.321, 1.771, 15.108], [2.231, 3.15, 15.19], [2.083, 4.595, 13.192], [8.319, 5.99, 9.144], [0.015, 7.421, 11.157], [2.102, 8.862, 11.134], [2.086, 10.455, 9.204], [8.28, 5.986, 13.188], [-0.008, 7.378, 15.237], [1.977, 8.817, 15.304], [2.108, 10.444, 13.225], [4.1, 0.225, 9.143], [4.152, 1.728, 11.14], [6.242, 3.144, 11.178], [6.244, 4.582, 9.16], [4.163, 0.342, 13.179], [4.187, 1.693, 15.228], [6.111, 3.196, 15.095], [6.233, 4.598, 13.14], [4.164, 5.929, 9.21], [4.151, 7.413, 11.148], [6.226, 8.772, 11.222], [6.252, 10.44, 9.206], [4.199, 5.941, 13.108], [4.153, 7.326, 15.325], [6.311, 8.798, 15.313], [6.219, 10.433, 13.262], [8.248, 0.136, 17.219], [8.3, 1.328, 19.592], [2.012, 2.659, 19.469], [2.068, 4.254, 17.384], [8.239, -0.152, 21.528], [8.308, 1.346, 23.609], [2.088, 2.79, 23.651], [2.08, 4.215, 21.519], [8.319, 5.833, 17.308], [8.309, 7.203, 19.476], [2.075, 8.672, 19.436], [2.086, 10.157, 17.331], [8.317, 5.691, 21.544], [8.232, 7.127, 23.657], [2.086, 8.67, 23.619], [2.07, 10.225, 21.456], [4.168, -0.051, 17.212], [4.172, 1.271, 19.42], [6.302, 2.692, 19.416], [6.261, 4.263, 17.318], [4.24, 11.582, 21.542], [4.167, 1.294, 23.644], [6.227, 2.81, 23.651], [6.237, 4.206, 21.494], [4.172, 5.726, 17.549], [4.176, 7.235, 19.589], [6.253, 8.728, 19.569], [6.201, 10.131, 17.415], [4.161, 5.685, 21.604], [4.26, 7.124, 23.701], [6.249, 8.739, 23.583], [6.25, 10.16, 21.569], [8.302, -0.074, 25.867], [8.292, 1.373, 28.012], [2.023, 2.711, 27.878], [2.067, 4.219, 25.787], [8.251, -0.156, 29.935], [8.336, 1.353, 32.083], [2.094, 2.904, 32.133], [2.065, 4.216, 29.945], [8.309, 5.726, 25.807], [8.29, 7.19, 27.921], [2.075, 8.631, 27.91], [2.137, 10.137, 25.849], [8.326, 5.708, 30.02], [8.319, 7.204, 32.122], [2.118, 9.019, 32.32], [2.066, 10.219, 29.889], [4.174, -0.103, 25.789], [4.175, 1.31, 27.921], [6.283, 2.759, 27.903], [6.247, 4.213, 25.795], [4.22, 11.58, 30.015], [4.145, 1.341, 32.143], [6.226, 2.876, 32.187], [6.242, 4.225, 30.005], [4.165, 5.702, 25.834], [4.175, 7.184, 27.923], [6.229, 8.717, 27.907], [6.173, 10.09, 25.756], [4.142, 5.682, 29.991], [4.156, 7.189, 32.067], [6.229, 8.695, 31.853], [6.245, 10.172, 29.884]]}, "run_times": ["r²SCAN+rVV10 relaxation of a strained layer in VASP, 2 runs (32 atoms): 2,581 to 2,972 s each on 16 vCPUs (AMD EPYC, Intel Xeon).", "r²SCAN and HSE06 levels of a strained layer in VASP, 2 runs (32 atoms): 1,066 to 1,173 s each on 16 vCPUs (AMD EPYC).", "r²SCAN levels of a strained layer, without and with spin–orbit coupling, in VASP, 2 runs (32 atoms): 539 to 841 s each on 16 vCPUs (AMD EPYC).", "r²SCAN relaxation of the superlattice in VASP (128 atoms): 2,784 s on 60 vCPUs (Intel Xeon)."]}